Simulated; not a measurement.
{"formula": "ScMoF6", "space_group": "Fm-3m", "property": "lattice thermal conductivity", "of": {"temperature_K": 300}, "method": {"name": "harmonic phonons by finite displacements in r²SCAN+U", "program": "Our DFT code for the forces and phonopy 4.13 for the interpolation, with our own scripts for the force constants and sums", "known_error": "In our tests of r²SCAN, 11 of 136 crystals with a measured structure had an imaginary mode, and in 7 crystals whose lowest mode was at 20i to 73i cm⁻¹, VASP's lay within 9 cm⁻¹ of it."}, "notes": ["Its magnetic state has less symmetry than its space group, as has any distortion that comes with it, which can split modes, and where it makes two kinds of one named point, the softer is listed.", "The remaining notes are on the crystal's structure and ground state.", "The gap in r²SCAN+U may be too narrow, but a U on Mo or W can also open a gap in a crystal that is really a metal.", "r²SCAN+U can choose the wrong magnetic order, or give one to a crystal that really has none."], "caution": "Some of these results are doubtful; see the notes after them.", "structure": {"cell": {"a": 8.139}, "sites": [["Sc", "4a", 0, 0, 0], ["Mo", "4b", 0.5, 0.5, 0.5], ["F", "24e", 0.2471, 0, 0]], "relaxed_in": "r²SCAN+U (U = 2.7 eV on Mo)", "starting_structure": "a calculated one, made by putting other elements into a structure from the Materials Project or the Crystallography Open Database and relaxing it with the learned potential PET-OMat"}, "values": {"conductivity_W_per_m_K": null}, "ground_state": {"method": "r²SCAN+U", "program": "our DFT code", "energy_above_hull_meV_per_atom": 6, "magnetic_order": "antiferromagnetic"}, "notes_on_the_results": {"notes": ["No conductivity was calculated, since the Boltzmann equation needs every phonon to be real.", "There are imaginary modes at 3 of the 4 wavevectors that were calculated. The lowest calculated mode is 35i cm⁻¹ at Γ. It has 100% of its kinetic energy on F. F moves furthest. So the crystal would distort at 0 K, unless zero-point motion prevents it. Heat can make such a structure stable, which harmonic phonons can't show."]}, "run_times": {"this_property": ["Our DFT code, r²SCAN+U single point, 13 runs (16 atoms, 32 k-points, spin-polarised): 15 to 34 s each on 4 vCPUs (AMD EPYC), summing to 5.7 min.", "Our DFT code, r²SCAN+U single point, 12 runs (32 atoms, 16 k-points, spin-polarised): 13 to 17 s each on 16 vCPUs (AMD EPYC), summing to 3.1 min.", "Our DFT code, PBEsol+U single point, 2 runs (16 atoms, spin-polarised): 9 s (36 k-points) and 15 s (150 k-points) on 4 vCPUs (AMD EPYC).", "Our DFT code, PBEsol+U relaxation (16 atoms, 36 k-points, spin-polarised, 5 steps): 15 s on 4 vCPUs (AMD EPYC).", "Our DFT code, PBEsol+U single point with band energies, 2 runs (16 atoms, 150 k-points, spin-polarised): 14 s (bands at 46 k-points) and 16 s (bands at 66 k-points) on 16 vCPUs (AMD EPYC).", "Our DFT code, PBEsol+U single point with band energies (16 atoms, 150 k-points, bands at 18 k-points, spin-polarised): 21 s on 4 vCPUs (AMD EPYC).", "Our DFT code, PBEsol+U DFPT permittivity and Born charges with their ground state (16 atoms, 36 k-points, further k-points of its own for the field's response, spin-polarised): 18 s on 16 vCPUs (AMD EPYC).", "phonopy, phonon spectrum and thermal properties from given force constants (8 atoms): 3 s on 4 vCPUs (AMD EPYC).", "phonopy, phonon density of states from given force constants (8 atoms): 2 s on 4 vCPUs (AMD EPYC).", "Together these used 89 vCPU-minutes."]}}